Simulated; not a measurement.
{"title": "Ru dissolved in MoSi₂", "series": ["Guests in MoSi₂, between the sites", "Guests in MoSi₂, on the Mo site", "Guests in MoSi₂, on the Si site", "Ru in silicides, between the sites", "Ru in silicides, on a metal's site", "Ru in silicides, on a non-metal's site"], "method": "Plane-wave PAW DFT in our DFT code, in a neutral periodic cell of the ideal crystal, of fixed size, at 0 K, with no zero-point energy or spin–orbit coupling. The learned potential PET-OMat-S 1.0 proposed starting structures, and gives none of the values. r²SCAN relaxed them with quicker settings: a 2×2×2 k-mesh, a smearing of 0.2 eV, coarser grids, larger cores for a host's late metals, and plane waves that fade out around 390 eV. r²SCAN's energies are single points at those structures, on a 5×5×5 mesh (interpolated from a coarser one) with that cutoff at 450 eV and a search for lower electronic and magnetic states, and are extrapolated from a smearing of 0.1 eV to none. PBEsol, RPBE and optB86b-vdW gave single points on the coarse mesh, with spin only where r²SCAN has moments and with those structures stretched to each one's own lattice, and take r²SCAN's correction for the mesh.", "definitions": "A solution energy is that of putting one guest atom in the crystal, and is positive where that costs energy. The guest comes from hexagonal close-packed Ru. A removed host atom goes to a reservoir at either of two limits. Each is where the host meets that pure element (body-centred cubic Mo; diamond-cubic Si) or, if that comes first, where the other element's vacancies cost nothing. Each method has its own limits, which are named as in r²SCAN. These are outer bounds, which ignore antisites, the host's other compounds and any that the guest would form. A relaxation volume is by how much the defect would swell the crystal at a fixed shape (which the bulk modulus also assumes), from the cell's pressure. The strain energy is roughly what that swelling would take off the solution energy, and hasn't been taken off. A route's highest saddle includes the making of any vacancy, and so is its activation energy in equilibrium, along its easiest direction. Routes and sites that aren't listed aren't compared, and may be lower.", "known_errors": "These solution energies haven't been checked against measurements. Interstitials' barriers in compounds haven't been checked against measurements. In compounds, activation energies were on average 51% off the measured ones, and 9 of 10 were too high. That misses our mark for the values. In tests, a final mesh 1.6 times as dense moved 9 solution energies by 0.03 eV on average (0.9% of their size, and 0.06 eV at most). Cells of twice the size moved 15 solution energies by 0.05 eV on average (1.4% of their size, and 0.19 eV at most). VASP in our DFT code's place moved 9 solution energies by 0.01 eV on average (0.3% of their size, and 0.03 eV at most).", "doubts": ["Some of these results are doubtful; see the notes after them."], "host": {"name": "MoSi₂", "structure": "tetragonal MoSi₂ type", "space_group": "I4/mmm (139)", "r²SCAN lattice constants, Å": [3.202, 3.202, 7.819], "r²SCAN bulk modulus, GPa": 219, "supercell": "192 sites, at least 15.01 Å from their images", "formation energy, eV per atom": {"r²SCAN": -0.47, "PBEsol": -0.6, "RPBE": -0.46, "optB86b-vdW": -0.46}, "r²SCAN mean Bader charges, e": {"Mo": 0.15, "Si": -0.08}, "r²SCAN chemical potentials, in eV from the pure elements'": {"Mo-rich": {"Mo": 0.0, "Si": -0.71}, "Si-rich": {"Mo": -1.41, "Si": 0.0}}}, "sites": {"on the Mo site": {"solution energy, eV": {"against pure Mo": {"r²SCAN": 0.54, "PBEsol": 0.55, "RPBE": 0.53, "optB86b-vdW": 0.56}, "Mo-rich": {"r²SCAN": 0.54, "PBEsol": 0.55, "RPBE": 0.53, "optB86b-vdW": 0.56}, "Si-rich": {"r²SCAN": -0.87, "PBEsol": -1.25, "RPBE": -0.85, "optB86b-vdW": -0.81}}, "agreement": "r²SCAN, PBEsol, RPBE and optB86b-vdW put its value against pure Mo from 0.53 to 0.56 eV, a spread of 6% of r²SCAN's value.", "in r²SCAN": {"guest's nearest atoms' distances, Å": {"Si": [2.63, 2.63, 2.63, 2.63, 2.63, 2.63, 2.63, 2.63, 2.63, 2.63], "Mo": [3.17, 3.17, 3.17, 3.17]}, "guest's Bader charge, e": -0.69, "guest's Bader volume, Å³": 16.4, "guest's moment, μB": 0.0, "relaxation volume, Å³": -2.3, "those distances in the perfect crystal, Å": {"Si": [2.6, 2.6, 2.6, 2.6, 2.6, 2.6, 2.6, 2.6, 2.62, 2.62], "Mo": [3.2, 3.2, 3.2, 3.2]}, "guest's distance from the site, Å": 0.0, "largest move of a host atom, Å": 0.03, "strain energy of the fixed cell, eV": 0.0, "atoms around the guest (x y z from it, Å)": "Si -1.61 -1.61 1.30; Si 1.61 -1.61 -1.30; Si 1.61 1.61 1.30; Si -1.61 -1.61 -1.30; Si -1.61 1.61 1.30; Si 1.61 -1.61 1.30; Si -1.61 1.61 -1.30; Si 1.61 1.61 -1.30; Si 0.00 0.00 2.63; Si 0.00 0.00 -2.63; Mo 0.00 -3.17 0.00; Mo -3.17 0.00 0.00; Mo 0.00 3.17 0.00; Mo 3.17 0.00 0.00"}}, "on the Si site": {"solution energy, eV": {"against pure Si": {"r²SCAN": 3.55, "PBEsol": 3.62, "RPBE": 3.22, "optB86b-vdW": 3.31}, "Mo-rich": {"r²SCAN": 2.85, "PBEsol": 2.72, "RPBE": 2.53, "optB86b-vdW": 2.62}, "Si-rich": {"r²SCAN": 3.55, "PBEsol": 3.62, "RPBE": 3.22, "optB86b-vdW": 3.31}}, "agreement": "r²SCAN, PBEsol, RPBE and optB86b-vdW put its value against pure Si from 3.22 to 3.62 eV, a spread of 11% of r²SCAN's value.", "in r²SCAN": {"guest's nearest atoms' distances, Å": {"Mo": [2.46, 2.74, 2.74, 2.74, 2.74], "Si": [2.52, 2.52, 2.52, 2.52, 2.74, 3.2, 3.2, 3.2, 3.2]}, "guest's Bader charge, e": -0.49, "guest's Bader volume, Å³": 15.0, "guest's moment, μB": 0.0, "relaxation volume, Å³": 5.1, "those distances in the perfect crystal, Å": {"Si": [2.58, 2.63, 2.63, 2.63, 2.63, 3.2, 3.2, 3.2, 3.2], "Mo": [2.6, 2.6, 2.6, 2.6, 2.62]}, "guest's distance from the site, Å": 0.23, "largest move of a host atom, Å": 0.07, "strain energy of the fixed cell, eV": 0.01, "atoms around the guest (x y z from it, Å)": "Mo 0.00 0.00 2.46; Si 1.61 1.61 1.09; Si -1.61 -1.61 1.09; Si 1.61 -1.61 1.09; Si -1.61 1.61 1.09; Si 0.00 0.00 -2.74; Mo 1.61 -1.61 -1.53; Mo -1.61 1.61 -1.53; Mo 1.61 1.61 -1.53; Mo -1.61 -1.61 -1.53; Si 3.19 0.00 -0.23; Si 0.00 -3.19 -0.23; Si -3.19 0.00 -0.23; Si 0.00 3.19 -0.23"}}, "added, as an interstitial": {"solution energy, eV": {"r²SCAN": 5.5, "PBEsol": 5.45, "RPBE": 5.02, "optB86b-vdW": 5.08}, "agreement": "r²SCAN, PBEsol, RPBE and optB86b-vdW put it from 5.02 to 5.50 eV, a spread of 9% of r²SCAN's value.", "in r²SCAN": {"form": "The guest lies off the sites, 1.73 Å from the nearest.", "guest's nearest atoms' distances, Å": {"Si": [2.15, 2.15, 2.15, 2.15], "Mo": [2.66, 2.66, 2.66, 2.66]}, "guest's Bader charge, e": -2.65, "guest's Bader volume, Å³": 19.0, "guest's moment, μB": 0.0, "relaxation volume, Å³": 26.9, "atoms around the guest (x y z from it, Å)": "Si 0.00 2.02 0.72; Si 0.00 -2.02 0.72; Si -2.02 0.00 -0.72; Si 2.02 0.00 -0.72; Mo -1.70 0.00 2.05; Mo 1.70 0.00 2.05; Mo 0.00 1.70 -2.05; Mo 0.00 -1.70 -2.05", "strain energy of the fixed cell, eV": 0.19}}}, "compared": {"Mo-rich": {"lowest of these sites": {"r²SCAN": "Mo site", "PBEsol": "Mo site", "RPBE": "Mo site", "optB86b-vdW": "Mo site"}, "each route's highest saddle over the guest on its lowest site, eV": {"as an interstitial": {"r²SCAN": 7.09, "PBEsol": 7.08, "RPBE": 6.63, "optB86b-vdW": 6.68}, "by Mo vacancies": {"r²SCAN": 10.09, "PBEsol": 9.85, "RPBE": 9.19, "optB86b-vdW": 9.32}}, "lowest of these routes": {"r²SCAN": "as an interstitial", "PBEsol": "as an interstitial", "RPBE": "as an interstitial", "optB86b-vdW": "as an interstitial"}}, "Si-rich": {"lowest of these sites": {"r²SCAN": "Mo site", "PBEsol": "Mo site", "RPBE": "Mo site", "optB86b-vdW": "Mo site"}, "each route's highest saddle over the guest on its lowest site, eV": {"as an interstitial": {"r²SCAN": 8.5, "PBEsol": 8.88, "RPBE": 8.01, "optB86b-vdW": 8.06}, "by Mo vacancies": {"r²SCAN": 8.68, "PBEsol": 8.04, "RPBE": 7.81, "optB86b-vdW": 7.94}}, "lowest of these routes": {"r²SCAN": "as an interstitial", "PBEsol": "by Mo vacancies", "RPBE": "by Mo vacancies", "optB86b-vdW": "by Mo vacancies"}}}, "notes_on_the_results": {"doubts": ["The route as an interstitial has doubts, which its own record lists.", "The route by Mo vacancies has doubts, which its own record lists."]}, "run_times": ["r²SCAN relaxation of the perfect supercell, in our DFT code (192 atoms): 129 s on 16 vCPUs (AMD EPYC).", "r²SCAN single points at the full cutoff, on the fine mesh with a search for lower electronic states, and on the coarse mesh, in our DFT code, 6 runs (192 to 193 atoms): 619 to 1,713 s each on 32 vCPUs (AMD EPYC, Intel Xeon).", "single points in PBEsol, RPBE, optB86b-vdW, in our DFT code, 3 runs (192 atoms): 216 to 284 s each on 8 vCPUs (AMD EPYC).", "relaxations of a reference crystal or molecule in each functional, in our DFT code, 8 runs (1 to 8 atoms): 5 to 59 s each on 8 vCPUs (AMD EPYC).", "a search for single sites' forms with the learned potential PET-OMat-S 1.0, which only proposes structures, 2 runs (192 atoms): 117 to 120 s each on 4 vCPUs (AMD EPYC).", "r²SCAN relaxations of one site, in our DFT code, 2 runs (192 atoms): 300 to 758 s each on 8 vCPUs (AMD EPYC).", "a search for forms and paths with the learned potential PET-OMat-S 1.0, which only proposes structures (193 atoms): 795 s on 8 vCPUs (AMD EPYC).", "a stretch of the search for the lowest path, which is many r²SCAN relaxations and elastic bands, in our DFT code, 6 runs (193 atoms): 168 to 9,189 s each on 16 vCPUs (AMD EPYC).", "single points in PBEsol, RPBE, optB86b-vdW, in our DFT code (193 atoms): 1,497 s on 16 vCPUs (AMD EPYC)."]}